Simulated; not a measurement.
{"material": "amorphous SiO₂/largely crystalline HfO₂ with an oxide layer of 75% Ta and 25% V", "family": "dipole layers between amorphous silica and largely crystalline hafnia", "design": {"dopant": "Ta", "codopant": "V", "share": 25}, "added_cations_1e14_per_cm2": {"Ta": 5.44, "V": 1.81}, "method": "Learned potentials made this structure. NEP89 quenched the two films, and PET-MAD relaxed them, and then, with every mass set to 25 u, melted the middle of the stack at 5000 K, held it at 3200 K for 4.5 ps, cooled it to 1400 K in 9 ps and then to 100 K, and relaxed it. r²SCAN at 500 eV (PAW, Γ point, dipole correction) then relaxed it for up to 12 steps, towards 0.12 eV/Å. Atoms tagged 0 stayed where the potentials put them, and those tagged 2 moved as one body. The undoped stacks' and crystalline oxides' values were calculated beforehand in the DFT code, with the same PAW files. A threshold shift is the vacuum step of a blank, which is the same stack with a layer of HfO₂, less this stack's.", "check_against_measurements": "This method missed its check: for six elements, differences between mean shifts were 0.32 V off, where 0.25 was allowed and predicting no change gives 0.44. That supports a large change's direction, and not its size. The other quantities are unchecked. No measured shift was compared for V.", "limits": "There is no silicon channel, gate metal or fixed charge, and the layer was put at the interface by hand. The potentials have no explicit long-range electrostatics. PET-MAD's energies favour large dipoles more than r²SCAN's do, so it probably exaggerates differences between layers. The slab's free faces can set its gap. The melt's height is fixed by an assumed volume for each oxide, which the added thickness mostly repeats.", "note": "This is one small glass. Its step scatters from glass to glass by 0.6 to 1.2 V, depending on the layer, so only the mean of many is a prediction. A state's shares are as the DFT code divides it among the atoms, and another division would give other shares.", "zero_of_the_shifts": "The blank only adds HfO₂ to HfO₂, which should shift nothing, yet its vacuum step lies 0.26 ± 0.05 V from that of the stack with no layer, for an unknown cause. So the zero of these shifts is unsure by about that much, and those from the blank were mostly more negative than the measured ones. This layer's mean shift is negative from the blank and positive from the stack with no layer, so the calculation doesn't show which way it moves a threshold.", "threshold_shift_of_all_cells_V": {"mean": -0.199, "standard_error": 0.051, "cells": 126, "mean_from_the_stack_with_no_layer": 0.058}, "r2SCAN": {"vacuum_step_hafnia_less_silica_eV": 0.385, "slab_gap_eV": 0.759, "highest_filled_state_shares": {"O": 0.95, "Si": 0.0, "Hf": 0.05, "Ta": 0.0, "V": 0.0}, "lowest_empty_state_shares": {"O": 0.27, "Si": 0.02, "Hf": 0.0, "Ta": 0.0, "V": 0.71}, "threshold_shift_V": -1.383, "largest_force_left_eV_per_angstrom": 0.153, "dopants": {"Ta": {"effective_coordination_number": 4.8, "oxygen_bond_angstrom": 1.923, "share_of_its_oxygens_on_Si": 0.2, "share_of_its_oxygens_on_Hf": 0.6}, "V": {"effective_coordination_number": 3.44, "oxygen_bond_angstrom": 1.704, "share_of_its_oxygens_on_Si": 0.25, "share_of_its_oxygens_on_Hf": 0.62}}, "Si_O_Si_bridges": 44, "oxygens_on_one_Si": 8, "O_O_bonds": 0}, "structure_from_the_learned_potentials": {"cell_angstrom": [10.5, 10.5, 30.0], "elements": "O O Si Si Si Si O Si O O O Si O O O O O O O O Si Si Si Si O O O O O O O Si O O O O O O Si O Si O O O Si Si Si Si O O Si Si Si O O O Si O O O O O O Si Si Si O O O O O O Hf O O O Hf O Hf O O Hf Hf O Hf O O O O Hf O Hf Hf O O O O O O O O O O O O O O O O Hf O O Hf Hf O Hf O O O O Hf Hf Hf O Hf Hf Hf Hf O O O O O O Hf O O O O Hf Hf O O Hf O O Ta O O O O O O O O Ta Ta O O V O O Ta O O Ta V O O O O Ta", "tags": "0100001111100111010100100100001000100110110110111110111110110001001100001121112222212221222111221122212121111112122221121212122112112221121121211111111111111111111111111111", "positions_angstrom": [[1.488, 1.186, 6.999], [3.574, 1.271, 10.2], [5.208, 3.607, 6.343], [2.001, 6.512, 8.564], [0.108, 1.765, 7.694], [2.524, 10.424, 6.773], [0.829, 3.546, 11.149], [8.428, 2.157, 12.836], [2.836, 5.381, 12.008], [5.962, 2.718, 20.532], [7.151, 3.121, 12.6], [10.142, 4.735, 7.994], [2.964, 9.984, 8.292], [10.219, 8.782, 9.971], [4.936, 9.515, 10.098], [3.222, 1.654, 12.945], [0.076, 7.246, 5.2], [7.782, 8.78, 13.876], [6.92, 10.474, 6.212], [5.574, 9.443, 12.81], [5.449, 0.636, 6.546], [6.545, 5.991, 6.485], [4.317, 5.853, 11.474], [3.738, 6.014, 6.208], [5.057, 3.62, 7.96], [6.573, 3.955, 10.132], [7.717, 6.801, 5.729], [5.443, 2.107, 5.866], [2.614, 6.814, 5.376], [1.752, 9.341, 5.841], [2.034, 7.288, 9.981], [5.653, 4.68, 9.023], [9.348, 0.839, 7.184], [1.266, 7.563, 7.568], [8.279, 7.171, 9.741], [9.539, 5.99, 7.173], [3.376, 6.123, 7.793], [3.161, 9.783, 11.847], [8.91, 5.847, 10.385], [9.103, 8.836, 6.314], [4.582, 9.032, 11.615], [0.182, 1.795, 9.274], [10.342, 3.314, 7.213], [9.212, 1.988, 11.404], [6.797, 4.364, 11.698], [9.23, 7.217, 6.129], [2.826, 0.854, 11.618], [8.281, 9.775, 12.706], [4.481, 5.38, 9.933], [9.186, 4.657, 9.325], [0.202, 2.044, 10.85], [4.172, 0.146, 9.171], [0.617, 9.171, 13.472], [8.099, 5.358, 11.668], [10.427, 6.31, 11.023], [1.18, 8.186, 12.262], [0.726, 7.823, 10.79], [7.96, 9.428, 8.409], [1.226, 0.969, 11.428], [7.928, 9.386, 11.145], [6.523, 4.466, 5.917], [3.907, 4.44, 5.78], [3.986, 0.092, 6.026], [8.552, 8.781, 9.786], [1.427, 7.761, 5.951], [8.323, 10.082, 6.982], [5.495, 5.111, 12.295], [4.415, 7.43, 11.65], [5.176, 6.732, 6.018], [1.083, 5.178, 8.604], [6.45, 5.825, 8.136], [5.37, 0.556, 8.165], [7.472, 1.323, 20.516], [5.663, 0.208, 21.127], [7.466, 4.168, 22.978], [10.234, 9.948, 18.63], [5.23, 9.47, 19.313], [9.284, 2.264, 20.115], [7.467, 7.949, 24.357], [0.472, 6.702, 22.776], [3.967, 4.173, 22.988], [5.717, 5.284, 23.261], [3.965, 7.952, 24.363], [0.057, 5.518, 16.067], [5.717, 0.04, 23.27], [0.467, 4.172, 22.987], [9.216, 1.403, 24.75], [4.155, 0.7, 18.939], [2.216, 1.408, 24.757], [3.966, 2.704, 24.381], [5.717, 1.405, 24.747], [0.459, 6.6, 20.6], [7.54, 6.422, 20.644], [1.004, 8.787, 20.378], [2.217, 9.1, 24.794], [2.217, 3.852, 24.8], [9.294, 5.4, 21.189], [8.325, 8.129, 16.918], [9.213, 3.848, 24.799], [0.47, 9.426, 22.977], [3.959, 1.454, 22.794], [6.824, 8.087, 19.813], [2.215, 6.657, 24.741], [2.296, 0.576, 21.173], [7.465, 1.45, 22.792], [3.185, 6.324, 16.386], [3.644, 3.224, 19.569], [5.665, 5.638, 21.121], [4.46, 5.775, 18.764], [5.611, 3.951, 18.8], [7.164, 10.494, 19.006], [3.955, 6.702, 22.777], [8.438, 8.958, 18.729], [0.469, 7.95, 24.362], [5.719, 9.096, 24.789], [2.217, 0.046, 23.275], [7.467, 9.423, 22.971], [2.488, 1.311, 16.3], [1.314, 1.723, 18.983], [3.965, 9.427, 22.978], [0.418, 0.552, 20.391], [0.466, 2.703, 24.382], [4.108, 1.627, 20.728], [9.218, 6.653, 24.729], [1.551, 5.763, 17.445], [9.217, 5.284, 23.261], [2.216, 5.29, 23.266], [3.855, 6.506, 20.555], [9.067, 10.49, 21.142], [5.72, 3.85, 24.8], [6.602, 0.026, 15.989], [0.252, 5.166, 19.041], [5.715, 6.656, 24.728], [0.468, 1.455, 22.795], [7.467, 2.701, 24.378], [2.175, 5.589, 21.194], [2.001, 6.994, 19.068], [9.215, 9.093, 24.787], [4.056, 8.399, 20.416], [9.214, 3.886, 18.989], [9.218, 0.04, 23.27], [7.024, 2.487, 18.12], [7.465, 6.696, 22.774], [9.054, 4.039, 15.38], [4.834, 1.715, 15.038], [9.468, 2.767, 13.888], [9.526, 7.176, 15.811], [5.749, 7.449, 15.28], [0.578, 4.952, 13.437], [8.372, 5.924, 15.029], [4.698, 2.799, 17.299], [7.294, 3.022, 15.429], [1.645, 10.174, 14.128], [10.475, 8.117, 14.518], [9.244, 7.477, 19.804], [6.028, 9.167, 14.724], [6.23, 1.918, 16.404], [7.505, 4.923, 19.265], [9.883, 9.915, 12.755], [1.189, 8.691, 18.573], [2.408, 9.518, 18.021], [6.064, 5.134, 17.01], [4.953, 6.6, 16.92], [2.09, 3.857, 17.327], [0.429, 7.646, 17.229], [3.254, 0.737, 14.701], [1.134, 5.027, 11.976], [5.185, 8.306, 17.709], [9.465, 3.375, 17.148], [4.166, 9.641, 14.997], [7.726, 0.735, 13.128], [2.773, 2.281, 17.958]]}, "structure_after_r2SCAN": {"cell_angstrom": [10.5, 10.5, 30.0], "elements": "O O Si Si Si Si O Si O O O Si O O O O O O O O Si Si Si Si O O O O O O O Si O O O O O O Si O Si O O O Si Si Si Si O O Si Si Si O O O Si O O O O O O Si Si Si O O O O O O Hf O O O Hf O Hf O O Hf Hf O Hf O O O O Hf O Hf Hf O O O O O O O O O O O O O O O O Hf O O Hf Hf O Hf O O O O Hf Hf Hf O Hf Hf Hf Hf O O O O O O Hf O O O O Hf Hf O O Hf O O Ta O O O O O O O O Ta Ta O O V O O Ta O O Ta V O O O O Ta", "tags": "0100001111100111010100100100001000100110110110111110111110110001001100001121112222212221222111221122212121111112122221121212122112112221121121211111111111111111111111111111", "positions_angstrom": [[1.488, 1.186, 6.999], [3.563, 1.23, 10.235], [5.208, 3.607, 6.343], [2.001, 6.512, 8.564], [0.108, 1.765, 7.694], [2.524, 10.424, 6.773], [0.742, 3.507, 11.176], [8.386, 2.062, 12.808], [2.829, 5.268, 11.979], [5.936, 2.007, 20.51], [7.096, 3.01, 12.537], [10.142, 4.735, 7.994], [2.964, 9.984, 8.292], [10.2, 8.738, 9.997], [4.918, 9.48, 10.068], [3.188, 1.465, 13.005], [0.076, 7.246, 5.2], [7.667, 8.566, 13.776], [6.92, 10.474, 6.212], [5.51, 9.308, 12.773], [5.449, 0.636, 6.546], [6.545, 5.991, 6.485], [4.296, 5.776, 11.462], [3.738, 6.014, 6.208], [5.057, 3.62, 7.96], [6.582, 3.937, 10.103], [7.717, 6.801, 5.729], [5.443, 2.107, 5.866], [2.614, 6.814, 5.376], [1.752, 9.341, 5.841], [2.006, 7.271, 9.987], [5.653, 4.68, 9.023], [9.348, 0.839, 7.184], [1.266, 7.563, 7.568], [8.253, 7.138, 9.735], [9.539, 5.99, 7.173], [3.376, 6.123, 7.793], [3.075, 9.664, 11.757], [8.881, 5.807, 10.376], [9.103, 8.836, 6.314], [4.528, 8.952, 11.567], [0.179, 1.784, 9.269], [10.342, 3.314, 7.213], [9.158, 1.862, 11.363], [6.788, 4.296, 11.685], [9.23, 7.217, 6.129], [2.785, 0.76, 11.637], [8.206, 9.645, 12.712], [4.46, 5.328, 9.915], [9.163, 4.636, 9.296], [0.16, 1.988, 10.858], [4.172, 0.146, 9.171], [0.52, 8.94, 13.57], [8.091, 5.289, 11.661], [10.395, 6.252, 10.986], [1.117, 7.982, 12.337], [0.697, 7.769, 10.822], [7.96, 9.428, 8.409], [1.19, 0.92, 11.425], [7.876, 9.361, 11.117], [6.523, 4.466, 5.917], [3.907, 4.44, 5.78], [3.986, 0.092, 6.026], [8.533, 8.751, 9.79], [1.427, 7.761, 5.951], [8.323, 10.082, 6.982], [5.494, 5.063, 12.272], [4.347, 7.351, 11.574], [5.176, 6.732, 6.018], [1.083, 5.178, 8.604], [6.45, 5.825, 8.136], [5.37, 0.556, 8.165], [7.359, 0.597, 20.617], [5.55, -0.52, 21.148], [7.354, 3.258, 22.98], [10.551, 9.241, 19.025], [5.121, 8.73, 19.333], [9.176, 1.586, 20.16], [7.355, 7.039, 24.359], [0.36, 5.792, 22.778], [3.855, 3.264, 22.99], [5.605, 4.374, 23.264], [3.853, 7.042, 24.365], [0.072, 5.102, 16.034], [5.605, -0.87, 23.272], [0.355, 3.263, 22.99], [9.104, 0.493, 24.752], [4.089, 0.11, 19.0], [2.104, 0.498, 24.76], [3.854, 1.794, 24.383], [5.605, 0.495, 24.75], [0.408, 5.598, 20.606], [7.482, 5.724, 20.672], [1.241, 7.552, 20.628], [2.105, 8.19, 24.796], [2.104, 2.942, 24.803], [9.158, 4.491, 21.168], [8.582, 7.805, 17.265], [9.101, 2.938, 24.801], [0.357, 8.517, 22.98], [3.847, 0.544, 22.797], [6.851, 7.486, 19.955], [2.103, 5.747, 24.743], [2.185, -0.154, 21.134], [7.353, 0.54, 22.794], [3.208, 5.725, 16.351], [3.624, 2.632, 19.667], [5.602, 4.744, 21.05], [4.558, 5.144, 18.7], [5.631, 3.379, 18.886], [7.099, 9.873, 19.067], [3.843, 5.793, 22.779], [8.552, 8.435, 19.204], [0.356, 7.04, 24.364], [5.607, 8.186, 24.791], [2.105, -0.864, 23.277], [7.355, 8.513, 22.973], [2.546, 0.686, 16.418], [1.252, 1.283, 19.045], [3.853, 8.517, 22.98], [0.337, 0.205, 20.471], [0.354, 1.793, 24.384], [4.052, 0.96, 20.781], [9.106, 5.743, 24.732], [1.574, 5.098, 17.393], [9.105, 4.374, 23.264], [2.104, 4.38, 23.268], [3.763, 5.643, 20.547], [8.992, 9.687, 21.06], [5.608, 2.94, 24.802], [6.533, -0.429, 15.984], [0.108, 4.437, 18.91], [5.603, 5.746, 24.73], [0.356, 0.545, 22.797], [7.354, 1.791, 24.38], [2.097, 4.613, 21.221], [2.105, 6.018, 19.111], [9.103, 8.183, 24.79], [4.216, 7.492, 20.514], [9.054, 3.162, 18.899], [9.106, -0.87, 23.273], [7.154, 2.026, 18.076], [7.353, 5.786, 22.776], [8.917, 3.793, 15.432], [4.824, 1.352, 15.06], [9.44, 2.771, 13.781], [9.657, 6.879, 16.052], [5.663, 7.03, 15.19], [0.602, 4.954, 13.423], [8.348, 5.749, 15.296], [4.748, 2.185, 17.425], [7.309, 2.529, 15.338], [1.563, 9.987, 14.113], [10.434, 7.929, 14.685], [9.24, 6.763, 20.065], [5.94, 8.764, 14.69], [6.265, 1.469, 16.392], [7.474, 4.389, 19.151], [9.814, 9.671, 12.794], [1.401, 7.906, 18.946], [2.821, 8.556, 18.555], [6.071, 4.504, 16.84], [4.988, 5.981, 16.848], [2.195, 3.234, 17.276], [0.628, 7.096, 17.424], [3.238, 0.402, 14.72], [1.115, 4.996, 11.958], [5.341, 7.628, 17.714], [9.455, 2.877, 17.025], [4.079, 9.256, 14.897], [7.741, 0.627, 13.151], [2.803, 1.697, 18.058]]}, "run_times": ["melt and quench of 2 cells with the learned potential PET-MAD, 64 runs (172 atoms): 2,149 to 5,078 s each on 4 vCPUs (AMD EPYC, Intel Xeon).", "r²SCAN relaxation, 128 runs (172 atoms): 144 to 738 s each on 16 vCPUs (AMD EPYC, Intel Xeon).", "HSE06 single point, 4 runs (172 atoms): 580 to 1,245 s each on 16 vCPUs (AMD EPYC, Intel Xeon)."]}